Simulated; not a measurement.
{"formula": "Ca4Bi2O", "space_group": "I4/mmm", "property": "point defect", "of": {"defect": "O vacancy"}, "method": {"name": "DD-RSH-CAM supercell at one k-point, with the atoms held where r²SCAN+rVV10 left them after a search in PBEsol, and corrected for its size", "program": "VASP 6.6.1, with our DFT code for the band gap and the permittivities, and pydefect 0.10.1 for the correction", "known_error": "Seven anion vacancies' levels were 0.2 eV from measured ones on average."}, "notes": ["Charges from +2 to 0 were calculated, in a supercell of 49 atoms whose images lie 10.5 Å apart. There, at one mean-value k-point, away from Γ, VASP relaxed five defect structures with PBEsol, and then, with r²SCAN+rVV10, the best at each charge that the defect held. A relaxation stops, often at its first step in the second functional, once it is predicted to gain under 4 meV more in the first or 8 meV in the second, and that gain is counted. One that runs out of steps may have up to 50 meV left. The size correction (after Kumagai and Oba) uses a static permittivity of 18 to 44 by axis.", "In our tests on nine oxides of Zn, Cd or main-group metals, DD-RSH-CAM's gap was always wider than the measured one, by 0.7 eV on average. So this gap may be too wide, and levels may lie nearer one edge or both than is given.", "The remaining notes are on the crystal's structure and ground state.", "Without spin–orbit coupling, the gap in r²SCAN+rVV10 of a compound of Pb, Bi or Po can be far wider than the real one, as it is in PbTe and Bi₂Te₃.", "With spin–orbit coupling a gap in r²SCAN+rVV10 is usually too narrow, so it needn't be nearer the real one than the gap without."], "caution": "Some of these results are doubtful; see the notes after them.", "values": {"host_band_gap_eV": 1.55, "stable_charges": [1, 0], "further_charges_may_be_stable": true, "transition_levels": [{"charges": "+1/0", "above_valence_band_eV": 0.87, "below_conduction_band_eV": 0.67}]}, "structure": {"cell": {"a": 4.715, "c": 16.432}, "sites": [["Ca", "4c", 0, 0.5, 0], ["Ca", "4e", 0, 0, 0.1632], ["Bi", "4e", 0, 0, 0.3594], ["O", "2a", 0, 0, 0]], "relaxed_in": "r²SCAN+rVV10", "starting_structure": "a calculated one from the Materials Project"}, "ground_state": {"method": "r²SCAN+rVV10", "program": "our DFT code", "energy_above_hull_meV_per_atom": 0, "magnetic_order": "none"}, "notes_on_the_results": {"notes": ["VASP then ran DD-RSH-CAM on three of the defect's structures and on the perfect cell, with the atoms held. Those are the states that were stable in r²SCAN or might become so, and the hybrid hasn't tested any other charge. The valence-band top is the perfect cell's highest level, moved by r²SCAN's step from its k-point to the true top, and the gap of 1.5 eV is DD-RSH-CAM's by our DFT code. These values leave out spin–orbit coupling, which narrows the ground state's gap by 0.52 eV. DD-RSH-CAM's share of exact exchange falls from 100% at short range to 12% at long range, which is the inverse of the crystal's electronic permittivity, and is half way between at 0.4 Å.", "As the Fermi level rises through the gap, the defect's charge goes from +1 to 0. (+1/0) lies 0.87 eV above the valence-band top and 0.67 eV below the conduction-band bottom. No negative state was found to be stable in the gap.", "Counting from the valence-band top, the study from r²SCAN+rVV10's energies, in HSE06's gap of 1.4 eV, has (+1/0) at 0.79 eV. That puts (+1/0) 0.64 eV below HSE06's conduction-band bottom.", "At a charge of +1, with one unpaired electron and 64% of the atoms' spin on six Ca, its 6 nearest Ca (at first 2.36 to 2.68 Å away) move about 0.15 Å outwards. At a charge of 0, its 6 nearest Ca (at first 2.36 to 2.68 Å away) move about 0.1 Å outwards.", "No run was made at a negative charge, since the search stops where PBEsol shows no level of the defect's own for more electrons, so such a state isn't ruled out."]}, "run_times": {"this_property": ["Our DFT code, r²SCAN DFPT permittivity and Born charges with their ground state (7 atoms, 147 k-points, 1,176-point k-mesh for the density and further k-points of its own for the field's response): 1.7 min on 16 vCPUs (AMD EPYC).", "Our DFT code, RPA@r²SCAN dielectric matrix at one q-point with its ground state (7 atoms, 9 k-points, 762 empty bands, 150 eV screening cutoff): 11 s on 16 vCPUs (AMD EPYC).", "Our DFT code, DD-RSH-CAM single point (7 atoms, 147 k-points): 66 s on 16 vCPUs (AMD EPYC).", "Our DFT code, DD-RSH-CAM's screened stand-in single point with band energies (7 atoms, 147 k-points, bands at 3 k-points): 95 s on 16 vCPUs (AMD EPYC).", "Our DFT code, r²SCAN single point, 2 runs (7 atoms): 5 s (75 k-points) and 6 s (243 k-points) on 4 vCPUs (AMD EPYC).", "Our DFT code, r²SCAN single point with band energies, 4 runs (7 atoms): from 5 s (75 k-points, bands at 12 k-points) to 8 s (75 k-points, bands at 39 k-points) on 4 vCPUs (AMD EPYC), summing to 25 s.", "Our DFT code, HSE06 single point with band energies (7 atoms, 147 k-points, bands at 3 k-points): 61 s on 16 vCPUs (AMD EPYC).", "Our DFT code, r²SCAN DFPT Γ-point phonons, permittivity and Born charges with their ground state (7 atoms, 147 k-points, 1,176-point k-mesh for the density and further k-points of its own for the field's response): 82 s on 16 vCPUs (AMD EPYC).", "Our DFT code, r²SCAN DFPT Γ-point phonons with their ground state (7 atoms, 512 k-points): 41 s on 16 vCPUs (AMD EPYC).", "pydefect, finite-size charge corrections, 7 runs: 2 to 3 s each on 4 vCPUs, summing to 15 s.", "Its runs, timed or not, include those on the perfect crystal, and the semilocal search for the defect's structures."]}}